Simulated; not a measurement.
{"formula": "Sr3Pd7Cu2", "space_group": "R-3m", "property": "optical response and colour of a metal", "method": {"name": "r²SCAN", "program": "dft", "known_error": "In our tests on 21 metals, its reflectance near 633 nm missed the measured one by 4 percentage points in the median, but by 19 to 28 in copper, TiN and AuAl₂, and in an earlier test by 38 in VN."}, "notes": ["The spectrum is that of independent particles, without local fields or spin–orbit coupling. The free electrons' damping isn't calculated, but taken as 0.1 eV. The transitions between bands are smeared by 0.1 eV, and their lifetimes, which would smooth peaks and dips, are left out.", "A reflectance is a flat surface's at normal incidence, and the colour is that of its mirror reflection in daylight. They and ε are means over polarisations. The film is free-standing and has that mean ε, and the sunlight is AM1.5G. The sphere is far smaller than the wavelength, and a value for a range is a mean over photon energy.", "The lowest plasmon is taken as the first energy at which ε₁ rises through zero with an ε₂ under 2, or under 5 if that zero is sharp. The strongest peak of energy loss can lie far higher. Over 8 eV ε₁ often grazes zero, so the plasmon can be many eV wide, and another zero could have counted. Its energy hasn't been tested against measurement."], "structure": {"cell": {"a": 5.501, "c": 25.85}, "sites": [["Sr", "3a", 0, 0, 0], ["Sr", "6c", 0, 0, 0.1398], ["Pd", "3b", 0, 0, 0.5], ["Pd", "18h", 0.1665, 0.8335, 0.2545], ["Cu", "6c", 0, 0, 0.3331]], "relaxed_in": "r²SCAN", "starting_structure": "a calculated one from the Alexandria database"}, "values": {"unscreened_plasma_energy_of_free_electrons_eV": 3.01, "least_unscreened_plasma_energy_over_polarisations_eV": 2.49, "polarisation_of_plasmon_and_onset": "across c", "lowest_plasmon_eV": 8.06, "interband_onset_eV": null, "reflectance_percent": {"450 nm": 52, "550 nm": 58, "633 nm": 58, "650 nm": 58}, "permittivity_at_633_nm": {"ε1": -3.1, "ε2": 22}, "interband_ε2": {"0.5 eV": 28, "0.75 eV": 19, "1 eV": 25, "1.25 eV": 40, "1.5 eV": 30, "2 eV": 22, "3 eV": 10, "5 eV": 5.6}, "plasmonic_quality_−ε1/ε2_at_633_nm": 0.14, "colour_CIELAB": {"L*": 80, "a*": -1, "b*": 5, "C*": 5}, "sunlight_absorbed_by_an_opaque_piece_percent": 43, "daylight_through_a_10_nm_film_percent": 24, "width_of_hyperbolic_range_eV": 0.0, "absorption_of_a_small_sphere_in_water_um2_per_um3": {"400 to 700 nm": 18, "700 to 1350 nm": 4.3}, "mean_interband_ε2_from_800_to_2500_nm": 29}, "ground_state": {"method": "r²SCAN", "program": "dft", "energy_above_hull_meV_per_atom": 0, "magnetic_order": "none"}, "notes_on_the_results": {"notes": ["The free electrons' plasma energy is 3.01 eV (3.2 across c and 2.5 along c). The plasmon is given for light polarised across c, where the crystal conducts best. That polarisation's ε₁ first rises through zero at 0.68 eV, but with an ε₂ of 25 that is too damped to count as a plasmon. The lowest zero that is sharp, or has little loss, is the plasmon at 8.06 eV. By axis, the lowest plasmons are: none under 8 eV (a zero at 0.68 eV is too damped) across c and 7.85 eV (a zero at 0.35 eV is too damped) along c.", "Up to 8 eV, the mean ε₂ of the transitions between bands has a local peak of 41 at 1.3 eV. For light polarised across c, the ε₂ of the transitions between bands is already over 1 at 0.3 eV, the lowest energy that is looked at, so no onset is given. A clear window, in which it stays under 1 just above the plasmon, is looked for only where the plasmon lies under 5 eV.", "At 633 nm, depending on the polarisation, it reflects 56% across c and 64% along c, a contrast of 8 points.", "The absorption of a small sphere of it in water has no strong, clear peak between 0.5 and 5 eV, but rises to 82 μm² per μm³ by 5 eV. The sphere's plasmon needs ε₁ near −3.5 and a small ε₂.", "From 1.46 eV to 1.94 eV, ε₁ is negative for one polarisation and positive for another, and that is the widest of several such stretches. But to count as hyperbolic it has to be larger in size than ε₂ in both, and no such range is 0.05 eV wide. Within that stretch it comes nearest at 1.80 eV, where ε is 1.7 + 21i across c and −8.9 + 30i along c."]}, "run_times": {"this_property": ["r²SCAN single point with independent-particle optics (12 atoms, 256 k-points, 214 bands, k·p interpolation between the k-points): 2.9 min on 4 vCPUs (AMD EPYC)."]}}